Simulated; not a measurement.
{"formula": "Ti6PdSn2", "space_group": "P-62m", "property": "Bader charges", "method": {"name": "r²SCAN, with Bader's analysis of the density", "program": "our DFT code", "known_error": "In our tests on over 100 crystals, our DFT code's and VASP's mean charges of an element differed by 0.01 e in the median, and by about 0.3 e at most, in perchlorates, where our DFT code's match a calculation with all the electrons."}, "notes": ["Sites are numbered by element in the order of the structure's list, and are given only where an element's atoms differ by 0.05 e or more.", "A Bader charge is not an oxidation state: in a salt it's usually smaller, and in an alloy it also counts how the atoms share the space.", "Our own script averages the atoms' charges, and gives any maximum of the density on a bond between two like atoms of a non-metal or metalloid to those atoms.", "Electrons between the atoms, as in an electride, count as an atom's unless the density has a maximum there.", "The values leave out spin–orbit coupling.", "The remaining notes are on the crystal's structure and ground state.", "r²SCAN can give a metal moments that are too large, or that the real one lacks, and can choose the wrong order."], "caution": "The crystal's structure or ground state is in some doubt; see the notes after the results.", "structure": {"cell": {"a": 7.559, "c": 3.315}, "sites": [["Ti", "3f", 0.3918, 0, 0], ["Ti", "3g", 0.7427, 0, 0.5], ["Pd", "1a", 0, 0, 0], ["Sn", "2d", "1/3", "2/3", 0.5]], "relaxed_in": "r²SCAN", "starting_structure": "a calculated one from the Alexandria database"}, "values": {"mean_charges_e": {"Ti": 1.0, "Pd": -2.42, "Sn": -1.78}, "charges_of_unlike_sites_e": {"Ti1": 0.94, "Ti2": 1.05}, "mean_basin_volumes_Å3": {"Ti": 13.4, "Pd": 25.8, "Sn": 29.0}}, "ground_state": {"method": "r²SCAN", "program": "our DFT code", "energy_above_hull_meV_per_atom": 63, "magnetic_order": "antiferromagnetic"}, "notes_on_the_results": {"notes": ["The remaining notes are on the crystal's structure and ground state.", "In its magnetic order, a distortion strains the crystal by up to 0.2%, which is averaged out in the structure that is given."]}, "run_times": {"this_property": ["Our DFT code, r²SCAN single point with Bader charges (18 atoms, 392 k-points, spin-polarised): 4.3 min on 16 vCPUs (Intel Xeon)."]}}